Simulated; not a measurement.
{"formula": "C9H10NO9Tb", "space_group": "P-1", "property": "refractive index and optical absorption", "method": {"name": "r²SCAN+rVV10 by independent particles, moved to HSE06's gap, without excitons, local fields, phonons or spin–orbit coupling", "program": "our DFT code"}, "notes": ["Local fields would lower the index and the absorption most for light polarised perpendicular to its layers. In our tests on four layered semiconductors, that index less the one within the layers was 0.2 to 0.6 too high, so a large birefringence may be half the real one, and a small one many times too small or of the wrong sign. The 4f electrons of Tb are held in the core, so every transition from or to them is missing, and the real crystal can absorb light below these onsets.", "The onsets share the error of HSE06's gap. In our tests on six semiconductors with 4f electrons in the core, HSE06's gap was narrower than the measured one, mostly an edge of absorption, by 0.35 eV on average and by up to 0.6.", "Coordinates of k are in the reciprocal axes of the conventional cell.", "The remaining notes are on the crystal's structure and ground state.", "Tb is calculated as trivalent, with its 4f electrons held in the core, so their moment and levels are left out. Its PAW file is pslibrary's, regenerated with an added f projector that was set by agreement with VASP.", "Tb's filled 4f level can really lie above the anions' bands, and narrow the gap greatly.", "The gap in r²SCAN+rVV10 is usually too narrow, unless a real 4f level lies inside it."], "caution": "Some of these results are doubtful; see the notes after them.", "values": {"refractive_index_at_long_wavelengths": 1.7, "electronic_permittivity": 2.9, "refractive_index_at_589_nm": 1.75, "refractive_index_at_589_nm_by_polarisation": {"at 19° from a": 1.59, "at 30° from c": 1.76, "at 11° from b": 1.88}, "birefringence_at_long_wavelengths": 0.244, "birefringence_at_589_nm": 0.289, "abbe_number": 21, "onset_of_direct_absorption_at_1_per_μm_eV": 3.77, "onset_above_band_gap_eV": 0.02, "onset_of_direct_absorption_at_10_per_μm_eV": 3.78, "direct_absorption_at_589_nm_per_μm": 0, "efficiency_of_an_ideal_solar_cell_0.5_μm_thick_by_direct_absorption_percent": 0.4}, "structure": {"cell": {"a": 7.201, "b": 8.434, "c": 10.33, "alpha": 106.21, "beta": 98.79, "gamma": 94.41}, "sites": [["N", "2i", 0.1738, 0.046, 0.4157], ["H", "2i", 0.026, 0.6397, 0.6318], ["H", "2i", 0.0305, 0.7399, 0.2613], ["H", "2i", 0.1024, 0.0448, 0.3215], ["H", "2i", 0.173, 0.6371, 0.3599], ["H", "2i", 0.1625, 0.5001, 0.6095], ["H", "2i", 0.2731, 0.7379, 0.2528], ["H", "2i", 0.3395, 0.3196, 0.7248], ["H", "2i", 0.3391, 0.7897, 0.587], ["H", "2i", 0.3983, 0.3475, 0.2006], ["H", "2i", 0.4148, 0.4526, 0.1021], ["Tb", "2i", 0.2631, 0.7425, 0.9068], ["C", "2i", 0.0315, -0.0013, 0.0743], ["C", "2i", 0.0876, 0.4622, 0.0249], ["C", "2i", 0.1705, 0.7448, 0.3214], ["C", "2i", 0.213, 0.1998, 0.5129], ["C", "2i", 0.2186, 0.9007, 0.4378], ["C", "2i", 0.3048, 0.2018, 0.6451], ["C", "2i", 0.3062, 0.9039, 0.5662], ["C", "2i", 0.3477, 0.0562, 0.6707], ["C", "2i", 0.4367, 0.0586, 0.8132], ["O", "2i", 0.0556, 0.922, 0.8369], ["O", "2i", 0.0645, 0.3602, 0.0896], ["O", "2i", 0.1368, 0.6016, 0.6771], ["O", "2i", 0.165, 0.3265, 0.4804], ["O", "2i", 0.1648, 0.9179, 0.0963], ["O", "2i", 0.242, 0.5123, -0.0037], ["O", "2i", 0.4485, 0.9199, 0.8361], ["O", "2i", 0.5088, 0.5871, 0.8281], ["O", "2i", 0.4938, 0.1974, 0.8998]], "relaxed_in": "r²SCAN+rVV10", "starting_structure": "a measured one from the Crystallography Open Database"}, "ground_state": {"method": "r²SCAN+rVV10", "program": "our DFT code", "energy_above_hull_meV_per_atom": 116, "magnetic_order_without_4f_moments": "none"}, "notes_on_the_results": {"notes": ["Every transition is moved up by 0.79 eV, which makes the least direct gap 3.77 eV, as in HSE06. That is also its band gap, to within 0.02 eV.", "The transition across r²SCAN+rVV10's least direct gap, at the zone-boundary point k = (0.5, 0, −0.5), is forbidden or nearly so: its Kane energy 2|p|²/m is under 0.01 eV. The first transition at that point whose mean Kane energy is 1 eV or more lies 1.81 eV higher. But absorption is strong just above that gap, so the transition across the least direct gap doesn't describe the edge.", "Some polarisation reaches 1 per μm at 3.77 eV, but from 4.50 to 4.67 eV none does, and only at 4.88 eV do they all. The first polarisation lies at 30° from b and the last at 28° from a, 57° apart. In between, the strongest absorption falls back to 0.00 per μm, at 4.55 eV.", "Up to 11 eV, the mean ε₂, smoothed, has 5 peaks, of which the lowest in energy and the most prominent are 2.3 at 3.9 eV, 3.6 at 5.8 eV, 1.8 at 6.7 eV and 1.8 at 9.8 eV.", "A weaker band lies below the main absorption, and the onset at 1 per μm may be either's.", "The remaining notes are on the crystal's structure and ground state.", "Its volume ends 8% smaller than in the measured structure from which it began. The calculation leaves out thermal and zero-point expansion."], "on_the_method": {"known_error": "We have no test with 4f electrons held in the core, and in our tests on 54 other crystals with direct gaps over 1.2 eV, it missed the refractive index measured below the gap by 3% on average."}}, "run_times": {"this_property": ["Our DFT code, HSE06 single point with band energies (60 atoms, 18 k-points, bands at 8 k-points): 7.5 min on 32 vCPUs (AMD EPYC).", "Our DFT code, r²SCAN+rVV10 single point with independent-particle optics, 2 runs (60 atoms, 36 k-points): 48 s (1 k-point for the optics, 94 empty bands) and 11 min (154 empty bands) on 16 vCPUs (AMD EPYC).", "Together these used 7.1 vCPU-hours."]}}